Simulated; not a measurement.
{"formula": "Th3MoN6", "space_group": "Cmc2_1", "property": "spin–orbit splittings at the band edges", "method": {"name": "r²SCAN with spin–orbit coupling", "program": "dft", "known_error": "In our tests on 11 semiconductors with no atom heavier than tellurium, r²SCAN's split-off energies were typically 5% under the measured ones (in Carrier and Wei, arXiv:cond-mat/0403409), while its gaps are usually too narrow, and its spin splittings have had only one test against measurement (Sakano et al., arXiv:1205.3005)."}, "notes": ["The bands, and so the gap, were made self-consistent with spin–orbit coupling, with no atom moved.", "Coordinates of k are in the reciprocal axes of the conventional cell.", "The remaining notes are on the crystal's structure and ground state.", "The gap in r²SCAN is typically 20 to 30% too narrow, by our tests."], "structure": {"cell": {"a": 9.407, "b": 11.935, "c": 5.736}, "sites": [["Th", "4a", 0, 0.1018, 0], ["Th", "8b", 0.2001, 0.3956, 0.0258], ["Mo", "4a", 0, 0.3054, 0.5679], ["N", "4a", 0, 0.2899, 0.239], ["N", "4a", 0, 0.4494, 0.6855], ["N", "8b", 0.1511, 0.2411, 0.7251], ["N", "8b", 0.1594, 0.008, 0.267]], "relaxed_in": "r²SCAN", "starting_structure": "a calculated one from the Open Quantum Materials Database"}, "values": {"r²SCAN_gap_without_the_coupling_eV": 2.47, "r²SCAN_gap_with_the_coupling_eV": 2.42, "valence_top_at": "near k = (0.58, 0, 0)", "conduction_bottom_at": "near k = (0, 0, 0.25)", "valence_spin_splitting_meV": 36, "conduction_spin_splitting_meV": 0}, "ground_state": {"method": "r²SCAN", "program": "dft", "energy_above_hull_meV_per_atom": 0, "magnetic_order": "none"}, "notes_on_the_results": {"notes": ["Without the coupling, neither edge is a threefold level that lies clear of the other bands, so no split-off energy is given.", "Spins at the valence edge: the band's two branches lie 36 meV apart, with their spins along [0 1 0]. The edge is a valley away from the k-points at which time reversal makes them meet, so it has no linear coefficient. Of such points the band comes nearest to the edge at the zone-boundary point k = (0, 1, 0), 34 meV lower, near which its branches part by 2αk, with α of 0.12 eV Å along [1 0 0] and next to nothing across it.", "Spins at the conduction edge: the band's two branches lie within 1 meV of each other. The edge is a valley away from the k-points at which time reversal makes them meet, so it has no linear coefficient. Of such points the band comes nearest to the edge at Γ, 56 meV higher, near which its branches part by 2αk, with α of 0.18 eV Å along [1 0 0] and next to nothing across it."]}, "run_times": {"this_property": ["r²SCAN+SOC single point with band energies (20 atoms, 32 k-points, with a search for the band edges over many further k-points): 76 s on 16 vCPUs (AMD EPYC)."]}}